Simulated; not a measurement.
{"material": "amorphous Sb₃₄P₁₄Te₅₂", "nominal_atomic_percent": {"P": 14.0, "Sb": 34.0, "Te": 52.0}, "how_its_cells_were_made": "A learned potential (a NEP) cooled 6 melts of about 100 atoms (starting temperature 1200 K) at 0.7 to 6.3 K/ps, under 0.3 GPa, and another, PET-MAD, annealed them. VASP, in r²SCAN+rVV10 without spin, then relaxed each glass's atoms and volume at 0 K. The melts were cooled under a load, which was chosen to bring six trial glasses near their measured densities. So fast a quench leaves more disorder than a real glass has, and the composition may really crystallise or unmix.", "cell": "Number 4 of 6. One cell's values scatter about the glass's.", "atoms_in_the_cell": {"P": 14, "Sb": 34, "Te": 52}, "structure": {"method": "A learned potential's quench, last relaxed in r²SCAN+rVV10 by our DFT code.", "cubic_cell_side_angstrom": 14.997, "positions_angstrom": {"P": [[7.86, 3.43, 3.85], [4.93, 2.82, 5.41], [3.04, 5.48, 4.45], [3.46, 7.46, 3.46], [4.63, 4.13, 3.67], [9.75, 4.03, 2.77], [6.53, 5.26, 3.74], [1.45, 7.53, 2.42], [7.25, 10.04, 14.29], [5.26, 4.43, 6.94], [6.84, 5.63, 5.97], [8.46, 4.12, 5.89], [3.58, 5.81, 6.59], [11.47, 1.53, 9.94]], "Sb": [[1.66, 0.31, 2.72], [2.1, 4.11, 7.83], [8.06, 2.69, 8.1], [7.74, 5.97, 14.1], [14.38, 4.6, 6.87], [13.1, 8.09, 5.26], [10.61, 9.28, 0.58], [13.92, 1.72, 9.25], [12.85, 6.5, 13.28], [7.9, 8.23, 3.28], [14.58, 11.55, 4.92], [11.37, 5.69, 8.77], [11.15, 4.37, 4.98], [5.5, 13.21, 4.78], [5.58, 2.13, 10.75], [6.28, 13.23, 12.09], [11.71, 14.5, 4.78], [12.92, 2.37, 14.04], [14.55, 10.06, 14.61], [9.5, 2.69, 12.3], [2.96, 6.35, 12.7], [7.44, 9.09, 11.87], [7.92, 11.58, 8.75], [10.78, 14.07, 10.45], [2.04, 11.16, 3.13], [3.94, 2.49, 14.42], [11.66, 10.18, 11.77], [3.77, 9.22, 9.43], [2.07, 12.86, 9.73], [1.41, 5.02, 1.68], [11.17, 8.67, 9.1], [4.47, 13.43, 0.57], [5.04, 8.58, 6.79], [14.38, 13.69, 12.78]], "Te": [[12.24, 10.27, 6.99], [13.96, 5.05, 4.12], [11.71, 11.63, 14.44], [4.49, 0.55, 2.48], [8.4, 8.76, 8.55], [6.73, 10.8, 5.9], [3.98, 5.28, 0.45], [13.31, 12.59, 10.42], [8.55, 12.66, 1.59], [12.97, 12.74, 2.99], [1.96, 13.15, 5.15], [4.59, 0.99, 8.31], [0.32, 1.09, 11.57], [2.15, 8.85, 0.4], [9.92, 10.26, 3.19], [2.26, 6.55, 9.78], [10.47, 7.02, 5.59], [5.19, 11.42, 2.49], [2.97, 3.6, 11.92], [6.31, 8.2, 0.73], [10.86, 0.44, 13.55], [5.03, 10.92, 13.43], [14.17, 14.42, 7.61], [13.14, 8.13, 1.17], [1.29, 13.02, 1.07], [6.87, 14.78, 7.29], [8.09, 14.1, 3.89], [13.95, 1.13, 5.4], [2.49, 2.22, 5.51], [14.33, 7.31, 7.66], [14.39, 8.89, 12.0], [4.05, 0.17, 12.22], [0.2, 5.06, 14.03], [8.77, 5.03, 9.76], [4.76, 12.16, 9.45], [7.34, 3.11, 14.24], [10.72, 1.17, 2.71], [8.92, 11.66, 11.63], [9.97, 7.77, 12.42], [5.82, 6.43, 11.96], [10.76, 1.94, 7.6], [7.15, 14.41, 14.76], [1.78, 12.21, 12.49], [1.33, 10.35, 8.59], [8.05, 0.6, 10.74], [13.3, 1.76, 1.78], [1.31, 1.68, 0.12], [10.1, 13.07, 7.8], [13.11, 4.88, 10.87], [2.64, 8.94, 5.37], [11.07, 4.46, 14.49], [9.54, 6.39, 1.83]]}}, "density": {"method": "The volume that VASP's r²SCAN+rVV10 gave after the learned potential's quench.", "known_error": "It was about 4% under the measured density in 32 chalcogenide glasses and films.", "g_per_cm3": 5.52}, "thermal_conductivity": {"method": "Calculated by the harmonic theory of Allen and Feldman, in r²SCAN+rVV10 without spin, by our plane-wave PAW DFT code. That relaxed the cell's atoms again at its volume, to 0.003 eV/Å, and found its force constants by perturbation theory, at 300 eV and Γ. They were interpolated to 4×4×4 wavevectors, with the long-ranged forces of the Born charges. A mode's diffusivity sums its couplings to the others by the heat flux, and we gave that sum's delta function a Gaussian's standard deviation of 0.29 meV, which is four spacings of the lower half of the modes. The modes have Bose–Einstein statistics, and the structure is frozen at every temperature. Anharmonicity, the long free paths of sound waves, any electrons' heat and a film's interfaces are left out.", "known_error": "It usually reads low, and it failed its check on changes. For about 35 chalcogenide glasses and films at room temperature, it gave a median of about 0.75 of the measured value, and 0.6 to 1.15 for eight in ten. Most bulk selenides read about 0.7, as did Ge₂Sb₂Te₅, the best-measured film, while one laboratory's films and two Te-rich glasses mostly read high. It followed the changes among bulk Ge–Ga–Se glasses, but among like tellurides it did worse than assuming none. Other temperatures are unchecked, and many such glasses soften or crystallise below 600 K.", "cautions": ["Some of these results are doubtful; see the notes after them."], "at_300_k_w_per_m_k": 0.167, "along_x_y_and_z_at_300_k_w_per_m_k": [0.17, 0.175, 0.156], "by_temperature_w_per_m_k": {"100 K": 0.156, "150 K": 0.162, "200 K": 0.165, "250 K": 0.166, "300 K": 0.167, "400 K": 0.168, "500 K": 0.168, "600 K": 0.168}, "notes_on_the_results": {"cautions": ["In this cell, some interpolated modes away from Γ are imaginary, and are left out."]}}, "dielectric_response": {"method": "Perturbation theory in r²SCAN+rVV10 by our DFT code, on one shifted k-point, with the ions' part from the harmonic modes at Γ. One soft mode can dominate that part in a cell.", "known_error": "These weren't checked against measurements, and defect levels in a quenched cell's gap can inflate them. In 99 chalcogenide cells the electronic constant was a median 6% above that of a method in VASP, and the static one 9%. In this cell, the program warned that the k-points may be too few for this response.", "electronic_dielectric_constant": 20.1, "static_dielectric_constant": 60.7, "mean_born_charges_e": {"P": -0.3, "Sb": 3.2, "Te": -2.01}}, "notes_on_the_results": {"remarks": ["3 of the 6 melts showed Bragg peaks at first, and ended amorphous only when cooled again, faster."]}, "run_times": ["r²SCAN+rVV10 relaxation, perturbation theory with a field and Allen–Feldman sums in our DFT code (100 atoms): 2,823 s on 16 vCPUs (AMD EPYC)."]}